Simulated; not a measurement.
{"formula": "ZnSe", "space_group": "F-43m", "property": "self-trapping of a carrier as a small polaron", "of": {"carrier": "hole"}, "method": {"name": "r²SCAN supercell at one k-point, searched from several distortions in PBEsol, with the carrier's self-interaction avoided by taking its energy from an orbital of the distorted, neutral cell and its forces from a run with a twentieth of it", "program": "VASP 6.6.1, with our DFT code for the permittivities", "known_error": "In 34 cases in oxides and halides, of which only three were free holes, it agreed with measurement on whether a carrier traps itself."}, "notes": ["The supercell has 54 atoms, and its images lie 12.0 Å apart. In that cell, at one mean-value k-point, away from Γ, VASP relaxed three starting distortions with PBEsol, in which none bound the hole, and then the likeliest of them with r²SCAN. In r²SCAN, at that k-point, the undistorted cell's highest filled orbital is 76% on Se and 24% on Zn, counting only what lies within spheres about the atoms.", "A starting distortion around a single atom was calculated for Se and Zn. The valence-band top is mixed with Zn's 3d levels, which r²SCAN puts too high. That favours a free hole, so a hole that would trap itself may have been missed.", "The remaining notes are on the crystal's structure and ground state.", "The gap in r²SCAN is typically 20 to 30% too narrow, by our tests."], "values": {"trapping_energy_eV": 0.0}, "structure": {"cell": {"a": 5.666}, "sites": [["Zn", "4a", 0, 0, 0], ["Se", "4c", 0.25, 0.25, 0.25]], "relaxed_in": "r²SCAN", "starting_structure": "a measured one from the Crystallography Open Database"}, "ground_state": {"method": "r²SCAN", "program": "our DFT code", "energy_above_hull_meV_per_atom": 0, "magnetic_order": "none"}, "notes_on_the_results": {"notes": ["No self-trapped hole was found. From the likeliest starting structure it spread too far to count as localised in both functionals, even when the forces that it exerts on the atoms were artificially increased. So the trapping energy is given as 0. A large polaron, wider than the cell, isn't ruled out."]}, "run_times": {"this_property": ["Our DFT code, r²SCAN single point (2 atoms, 6×6×6 k-mesh): 4 s on 4 vCPUs (Intel Xeon).", "Our DFT code, r²SCAN DFPT Γ-point phonons, permittivity and Born charges with their ground state (2 atoms, 7×7×7 k-mesh, 10×10×10 k-mesh for the density and further k-points of its own for the field's response): 21 s on 4 vCPUs (Intel Xeon)."]}}